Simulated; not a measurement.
{"formula": "In2SiSeS2", "space_group": "C2/m", "property": "Bader charges", "method": {"name": "r²SCAN+rVV10, with Bader's analysis of the density", "program": "our DFT code", "known_error": "In our tests on over 100 crystals, our DFT code's and VASP's mean charges of an element differed by 0.01 e in the median, and by about 0.3 e at most, in perchlorates, where our DFT code's match a calculation with all the electrons."}, "notes": ["Sites are numbered by element in the order of the structure's list, and are given only where an element's atoms differ by 0.05 e or more.", "A Bader charge is not an oxidation state: in a salt it's usually smaller, and in an alloy it also counts how the atoms share the space.", "Our own script averages the atoms' charges, and gives any maximum of the density on a bond between two like atoms of a non-metal or metalloid to those atoms."], "caution": "The crystal's structure or ground state is in some doubt; see the notes after the results.", "values": {"mean_charges_e": {"In": 0.66, "Si": 2.55, "Se": -1.15, "S": -1.36}, "charges_of_unlike_sites_e": {"S1": -1.41, "S2": -1.31}, "mean_basin_volumes_Å3": {"In": 28.6, "Si": 6.3, "Se": 33.0, "S": 30.1}}, "structure": {"cell": {"a": 12.191, "b": 6.581, "c": 9.12, "beta": 121.09}, "sites": [["In", "4i", 0.1176, 0, 0.4053], ["In", "4i", 0.2938, 0, 0.1717], ["Si", "4i", 0.3899, 0, 0.8285], ["Se", "4i", 0.4097, 0, 0.5965], ["S", "4g", 0, 0.2542, 0], ["S", "4i", 0.1981, 0, 0.7644]], "relaxed_in": "r²SCAN+rVV10", "starting_structure": "a calculated one from the Open Quantum Materials Database"}, "ground_state": {"method": "r²SCAN+rVV10", "program": "our DFT code", "energy_above_hull_meV_per_atom": 132, "magnetic_order": "none"}, "notes_on_the_results": {"notes": ["The remaining notes are on the crystal's structure and ground state.", "At its size, the gap in r²SCAN+rVV10 is typically 20 to 40% too narrow, by our tests, and can be under half the real one."]}, "run_times": {"this_property": ["Our DFT code, r²SCAN+rVV10 single point with Bader charges (12 atoms, 120 k-points): 16 s on 16 vCPUs (AMD EPYC)."]}}